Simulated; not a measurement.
{"material": "amorphous HfAl₂O₅", "defect": "Ir in place of Al", "method": "These results are calculated by density functional theory, in the hybrid HSE06 unless a key names another functional. The film is modelled by 6 periodic cells, with no surface, which were chosen from 8 for a low energy and a wide gap. First the learned potential PET-MAD-S 1.6 quenched them from the melt at about 70 K/ps, with springs to keep hot anions from pairing. r²SCAN then aged each by keeping whichever of over 100 local disturbances lowered it, and r²SCAN+rVV10 relaxed it to zero stress. Plain r²SCAN then relaxed its atoms once more. Each site is a random Al atom of a cell. The film only relaxes about the defect, and isn't melted or annealed with it, so an impurity that was there during growth may be bonded otherwise. Our plane-wave PAW DFT code relaxed each charge at fixed volume and spin, first in r²SCAN (500 eV) from distorted starts and from the neighbouring charges' structures, and then in HSE06 (450 eV) from the best of those, at the k-point (¼, ¼, ¼), with Γ too for the band edges. Spin–orbit coupling and zero-point motion are left out. Charged cells have Kumagai and Oba's correction, and vertical levels that of Gake et al., both in our own code, with the film's dielectric constants from perturbation theory in r²SCAN, at Γ in one to three of its cells.", "known_error": "In our tests, mostly on vacancies, H and main-group guests in oxides and nitrides, a site's thermodynamic level in HSE06 moved by 0.05 eV in VASP at the same structures (root mean square), by 0.2 in a cell four times as large, and by 0.2 with 60% more starts, which moved a mean of six sites by 0.1. Most hardly moved, and a few by 1 eV or more. Those starts moved HSE06's vertical levels by 0.4 eV, and formation energies in both HSE06 and r²SCAN by 0.2, apart from two sites in Si₃N₄. Where we compared them, HSE06's gaps of such cells lay from about 1.5 eV under measured ones (SiO₂ and AlN) to about 1 over (Nb₂O₅), so whether a level near an edge is in a real film's gap isn't settled.", "check_against_measurements": "In HSE06, eleven vertical levels in amorphous oxides were 0.9 eV from measured absorption, photoemission and detrapping energies (root mean square), which misses our bar of 0.6, though an absorption also has the attraction that these leave out. The error in a change was 1.2 eV, against 2.1 for predicting none. HSE06's thermodynamic levels in two silicate glasses failed against redox potentials in melts: under 80% of pairs were in order, and changes were worse than predicting none. A melt compensates each charge and these cells don't, and the errors follow the defect's charge, by about 1 eV for each unit.", "definitions": "A level is the Fermi level at which two relaxed charges are equal in energy, whatever barrier lies between them. A vertical level keeps the atoms of its first charge, and has no attraction between electron and hole. Each method's edges are its own highest filled and lowest empty levels of the same cell with nothing added. They can be tail states, and they and the film's own traps can lie on the miscoordinated atoms that a fast quench leaves. U is the level at which a charge gains an electron less that at which it loses one. It is given only at sites where every carrier is on or beside the defect, and the spin on the Ir changes in both steps with no bond between anions made or broken, so its mean needn't be the difference of the mean levels. A carrier counts as spread if under about half of it lies in a sphere of 15 atoms' volume. So small a cell can't hold a shallow, hydrogen-like state. A state with no unpaired electron is spin-restricted. Each method has its own state of each charge, which is the lowest that it found, except that one with a spread carrier has to be 0.7 eV lower to count, and one with a carrier trapped elsewhere 0.5 eV. Charges that weren't tried can be lower, as the film itself can trap further carriers. A bond is any contact within 0.45 Å of the covalent radii's sum that no third atom bridges at over 80°. Formation energies have the Fermi level at the method's own valence edge, and exchange atoms with fcc Ir and fcc Al. They leave out what the glass itself gained, where undoing the defect shows a gain. If the Ir held all the change, its formal valence would be the charge plus 3. An atom's spin or share is that in its Voronoi cell.", "charges_tried": ["+2", "+1", "0", "−1", "−2"], "site": "6 of 6", "place_angstrom": [9.44, 3.88, 0.47], "bonds_of_the_Al_that_was_there_in_r2scan": "O at 1.79, O at 1.80, O at 1.87, O at 1.93, O at 2.00 Å", "the_host_cells_atoms_by_number_of_bonds_in_r2scan": {"Al": {"4": 12, "5": 16}, "Hf": {"5": 1, "6": 6, "7": 6, "8": 1}, "O": {"2": 1, "3": 59, "4": 10}}, "structure_before_relaxing_made_from_the_r2scan_host": {"lattice_angstrom": [[10.791, 0.1, -0.042], [0.098, 10.955, 0.252], [-0.041, 0.252, 10.757]], "positions_angstrom": {"Al1": [6.26, 1.24, 0.0], "Al2": [2.2, 8.17, 2.0], "Al3": [8.25, 2.68, 8.55], "Al4": [1.73, 4.39, 8.65], "Al5": [5.03, 7.85, 1.93], "Al6": [6.22, 3.87, 6.17], "Al7": [8.32, 8.06, 10.44], "Al8": [5.21, 2.36, 2.54], "Al9": [2.79, 6.66, 9.93], "Al10": [5.79, 10.55, 2.61], "Al11": [7.37, 8.32, 4.0], "Al12": [7.8, 1.38, 5.52], "Al13": [8.97, 5.98, 2.09], "Al14": [10.79, 7.15, 8.44], "Al15": [3.87, 10.4, 11.01], "Al16": [1.21, 5.73, 1.28], "Al17": [8.58, 11.52, 2.58], "Al18": [5.78, 8.23, 9.68], "Al19": [8.44, 5.61, 4.8], "Al20": [10.71, 4.69, 6.47], "Al21": [3.26, 4.06, 3.18], "Al22": [4.01, 8.1, 4.74], "Al23": [6.09, 8.08, 6.47], "Al24": [4.8, 5.66, 8.22], "Al25": [1.66, 9.48, 9.8], "Al26": [0.92, 7.46, 5.62], "Al27": [5.47, 5.59, 3.84], "Hf28": [10.23, 8.89, 2.64], "Hf29": [9.37, 9.44, 5.95], "Hf30": [7.17, 10.64, 8.34], "Hf31": [10.33, 0.57, 7.71], "Hf32": [10.05, 2.88, 3.55], "Hf33": [2.32, 0.38, 2.7], "Hf34": [3.43, 1.25, 8.37], "Hf35": [2.83, 5.14, 5.9], "Hf36": [5.97, 4.76, 0.58], "Hf37": [10.67, 1.09, 0.13], "Hf38": [4.91, 0.54, 5.57], "Hf39": [1.71, 1.91, 5.59], "Hf40": [2.41, 3.09, 0.57], "Hf41": [7.77, 5.65, 8.47], "O42": [0.86, 5.72, 5.5], "O43": [2.72, 6.77, 0.94], "O44": [7.21, 1.45, 9.35], "O45": [5.57, 7.2, 4.8], "O46": [9.09, 5.53, 6.43], "O47": [10.81, 8.14, 6.98], "O48": [5.6, 0.9, 3.52], "O49": [2.68, 7.49, 5.71], "O50": [5.9, 4.79, 9.34], "O51": [7.29, 10.73, 6.12], "O52": [8.58, 4.13, 9.64], "O53": [1.34, 9.62, 2.91], "O54": [8.56, 1.6, 7.09], "O55": [5.67, 6.25, 2.12], "O56": [6.11, 2.66, 1.03], "O57": [10.48, 11.08, 5.95], "O58": [9.45, 4.78, 3.56], "O59": [13.15, 9.38, 0.61], "O60": [-0.23, 8.3, 4.61], "O61": [5.24, 0.49, 7.6], "O62": [3.12, 10.33, 9.27], "O63": [6.23, 6.52, 7.42], "O64": [3.43, 2.3, 2.33], "O65": [1.74, 5.21, 10.32], "O66": [4.63, 0.95, 10.21], "O67": [6.18, 8.89, 2.85], "O68": [10.48, 3.11, 5.49], "O69": [4.88, 9.38, 5.66], "O70": [2.99, 0.43, 4.6], "O71": [7.94, 4.74, 1.31], "O72": [0.72, 7.22, 2.28], "O73": [6.04, 8.93, 8.05], "O74": [3.65, 8.19, 3.02], "O75": [0.9, 1.64, 3.52], "O76": [6.84, 4.92, 4.86], "O77": [8.54, 1.55, 3.9], "O78": [2.66, 2.94, 9.29], "O79": [6.27, 2.23, 5.59], "O80": [9.27, 2.2, 1.54], "O81": [0.21, 5.32, 8.19], "O82": [8.55, 9.76, 3.69], "O83": [9.18, 7.19, 9.13], "O84": [7.08, 11.22, 1.61], "O85": [5.12, 3.91, 3.25], "O86": [10.29, 5.37, 1.04], "O87": [3.62, 1.88, 6.47], "O88": [7.38, 3.86, 7.48], "O89": [9.89, 10.69, 1.68], "O90": [5.02, 8.71, 0.38], "O91": [1.57, 3.71, 6.96], "O92": [3.66, 5.63, 4.08], "O93": [1.4, 7.78, 9.37], "O94": [8.26, 6.88, 3.54], "O95": [2.59, 3.49, 4.71], "O96": [9.1, 9.95, 7.92], "O97": [0.3, 10.55, 9.79], "O98": [7.71, 8.2, 5.74], "O99": [4.42, 7.06, 9.39], "O100": [9.05, 7.74, 1.29], "O101": [0.27, 3.23, 10.95], "O102": [1.8, 1.01, 0.75], "O103": [1.81, 4.34, 2.19], "O104": [6.94, 6.92, 10.24], "O105": [2.96, 5.63, 8.12], "O106": [7.37, 9.47, 10.03], "O107": [9.83, 1.94, 9.12], "O108": [1.49, 0.99, 7.46], "O109": [4.17, 10.64, 2.01], "O110": [4.07, 4.28, 0.65], "O111": [4.7, 4.6, 6.67], "Ir112": [9.44, 3.88, 0.47]}}, "gap_in_hse06_ev": 5.51, "gap_in_r2scan_ev": 4.44, "levels": [{"charges": "+2/+1", "above_valence_edge_in_hse06_ev": 1.5, "below_conduction_edge_in_hse06_ev": 4.01, "above_valence_edge_in_r2scan_ev": 0.77}, {"charges": "+1/0", "above_valence_edge_in_hse06_ev": 1.99, "below_conduction_edge_in_hse06_ev": 3.52, "above_valence_edge_in_r2scan_ev": 1.35}, {"charges": "0/−1", "above_valence_edge_in_hse06_ev": 2.83, "below_conduction_edge_in_hse06_ev": 2.68, "above_valence_edge_in_r2scan_ev": 1.96}, {"charges": "−1/−2", "above_valence_edge_in_hse06_ev": 3.62, "below_conduction_edge_in_hse06_ev": 1.89, "above_valence_edge_in_r2scan_ev": 2.7}], "vertical_levels": [{"from_charge": "+2", "to_charge": "+1", "above_valence_edge_in_hse06_ev": 2.95, "below_conduction_edge_in_hse06_ev": 2.56}, {"from_charge": "+1", "to_charge": "+2", "above_valence_edge_in_hse06_ev": 0.12, "below_conduction_edge_in_hse06_ev": 5.39}, {"from_charge": "+1", "to_charge": "0", "above_valence_edge_in_hse06_ev": 2.99, "below_conduction_edge_in_hse06_ev": 2.52}, {"from_charge": "0", "to_charge": "+1", "above_valence_edge_in_hse06_ev": 1.02, "below_conduction_edge_in_hse06_ev": 4.49}, {"from_charge": "−1", "to_charge": "0", "above_valence_edge_in_hse06_ev": 1.64, "below_conduction_edge_in_hse06_ev": 3.87}, {"from_charge": "−1", "to_charge": "−2", "above_valence_edge_in_hse06_ev": 4.91, "below_conduction_edge_in_hse06_ev": 0.6}, {"from_charge": "−2", "to_charge": "−1", "above_valence_edge_in_hse06_ev": 2.04, "below_conduction_edge_in_hse06_ev": 3.47}], "u_by_charge_in_hse06_ev": {"+1": 0.49, "0": 0.84, "−1": 0.8}, "states_in_hse06": [{"charge": "+2", "unpaired_electrons": 0, "carriers": "on or beside the defect", "lowest_of_the_charges_tried_at_fermi_levels": "below 1.50 eV", "formation_energy_in_r2scan_ev": 6.26, "correction_included_in_hse06_ev": 0.99, "bonds_of_the_added_Ir": "O at 1.81, O at 1.82, O at 1.83, O at 1.98, O at 2.03 Å", "other_minima": [{"uncorrected_energy_over_this_in_hse06_ev": 0.39, "unpaired_electrons": 2}, {"uncorrected_energy_over_this_in_hse06_ev": 0.48, "unpaired_electrons": 2}, {"uncorrected_energy_over_this_in_hse06_ev": 0.87, "unpaired_electrons": 4}, {"uncorrected_energy_over_this_in_hse06_ev": 1.07, "unpaired_electrons": 0}], "unpaired_electrons_tried_in_either_method": [0, 2, 4], "starts": {"HSE06": 5, "r²SCAN": 20}, "largest_force_ev_per_angstrom": 0.029, "relaxed_positions_of_atoms_that_moved_over_0.15_angstrom": {"Al11": [7.24, 8.22, 4.03], "Al16": [1.43, 5.77, 1.26], "Al17": [8.42, 11.2, 2.76], "O43": [2.87, 6.83, 0.91], "O71": [7.98, 4.87, 1.23], "O80": [9.56, 2.45, 1.48], "O101": [0.42, 3.19, 10.63], "Ir112": [9.58, 3.92, 0.41]}}, {"charge": "+1", "unpaired_electrons": 1, "carriers": "on or beside the defect", "lowest_of_the_charges_tried_at_fermi_levels": "above 1.50 eV and below 1.99 eV", "formation_energy_in_r2scan_ev": 7.02, "correction_included_in_hse06_ev": 0.32, "bonds_of_the_added_Ir": "O at 1.94, O at 1.96, O at 1.96, O at 1.99, O at 2.06, O at 2.11 Å", "atoms_with_most_spin": [{"atom": "Ir112", "spin": 0.69}, {"atom": "O52", "spin": 0.12, "from_the_added_atom_angstrom": 2.0, "bonds": "Al at 1.88, Ir at 1.96, Hf at 2.14 Å"}], "other_minima": [{"uncorrected_energy_over_this_in_hse06_ev": 0.24, "unpaired_electrons": 3}], "unpaired_electrons_tried_in_either_method": [1, 3, 5], "starts": {"HSE06": 4, "r²SCAN": 17}, "largest_force_ev_per_angstrom": 0.031, "relaxed_positions_of_atoms_that_moved_over_0.15_angstrom": {"Al6": [6.53, 4.03, 6.15], "Al7": [8.61, 8.7, 9.87], "Al9": [2.95, 6.38, 10.04], "Al13": [8.44, 6.68, 1.17], "Al14": [10.95, 7.05, 8.42], "Al16": [1.05, 5.81, 1.16], "Al17": [8.5, 11.35, 2.59], "Al19": [8.56, 5.49, 4.12], "Al20": [10.78, 4.7, 6.17], "Al24": [4.96, 5.68, 8.27], "Al26": [1.06, 7.42, 5.56], "Hf29": [9.46, 9.16, 6.12], "Hf30": [7.08, 10.84, 8.3], "Hf32": [10.07, 2.57, 3.47], "Hf35": [3.0, 5.1, 5.95], "Hf36": [5.72, 4.68, 0.72], "Hf41": [7.84, 5.73, 8.74], "O42": [1.11, 5.7, 5.38], "O44": [7.17, 1.62, 9.36], "O46": [9.33, 5.49, 5.64], "O47": [11.0, 8.07, 6.99], "O50": [6.08, 4.9, 9.48], "O52": [8.68, 4.12, 9.87], "O54": [8.52, 1.5, 7.24], "O56": [5.92, 2.64, 0.98], "O57": [10.19, 10.96, 6.06], "O58": [9.48, 4.4, 2.98], "O63": [6.42, 6.54, 7.5], "O65": [1.47, 5.18, 10.26], "O68": [10.58, 3.04, 5.34], "O71": [7.68, 5.03, 1.29], "O75": [0.98, 1.51, 3.54], "O76": [6.93, 4.9, 4.59], "O77": [8.53, 1.39, 3.92], "O78": [2.39, 2.86, 9.31], "O79": [6.43, 2.33, 5.67], "O80": [9.04, 1.96, 1.49], "O81": [0.15, 5.24, 7.98], "O82": [8.48, 9.71, 3.57], "O83": [9.28, 7.26, 8.94], "O85": [5.07, 4.06, 2.87], "O86": [10.0, 5.78, 0.75], "O88": [7.73, 4.04, 7.51], "O94": [8.33, 7.0, 3.08], "O95": [2.76, 3.48, 4.67], "O96": [9.06, 9.77, 8.2], "O99": [4.57, 7.03, 9.47], "O100": [9.21, 8.28, 0.83], "O101": [0.19, 3.18, 11.48], "O103": [1.79, 4.48, 2.12], "O104": [7.27, 7.25, 10.34], "O105": [3.07, 5.5, 8.21], "O106": [7.22, 9.79, 10.03], "O110": [3.83, 4.48, 0.19], "O111": [4.94, 4.67, 6.69], "Ir112": [9.31, 3.99, 0.97]}}, {"charge": "0", "unpaired_electrons": 0, "carriers": "on or beside the defect", "lowest_of_the_charges_tried_at_fermi_levels": "above 1.99 eV and below 2.83 eV", "formation_energy_in_r2scan_ev": 8.37, "bonds_of_the_added_Ir": "O at 1.97, O at 1.99, O at 2.03, O at 2.06, O at 2.09, O at 2.12 Å", "other_minima": [{"uncorrected_energy_over_this_in_hse06_ev": 0.08, "unpaired_electrons": 0}, {"uncorrected_energy_over_this_in_hse06_ev": 0.09, "unpaired_electrons": 2}], "unpaired_electrons_tried_in_either_method": [0, 2, 4], "starts": {"HSE06": 4, "r²SCAN": 15}, "largest_force_ev_per_angstrom": 0.02, "relaxed_positions_of_atoms_that_moved_over_0.15_angstrom": {"Al3": [8.36, 2.76, 8.64], "Al6": [6.52, 4.03, 6.14], "Al7": [8.59, 8.68, 9.87], "Al9": [2.94, 6.34, 10.07], "Al13": [8.46, 6.66, 1.18], "Al14": [10.94, 7.05, 8.42], "Al16": [1.0, 5.79, 1.18], "Al17": [8.51, 11.35, 2.6], "Al19": [8.57, 5.51, 4.16], "Al20": [10.78, 4.7, 6.15], "Al24": [4.96, 5.68, 8.27], "Hf29": [9.46, 9.16, 6.13], "Hf30": [7.09, 10.85, 8.3], "Hf32": [10.09, 2.63, 3.33], "Hf35": [3.0, 5.08, 5.95], "Hf36": [5.74, 4.66, 0.72], "Hf41": [7.86, 5.7, 8.77], "O42": [1.12, 5.7, 5.37], "O44": [7.17, 1.62, 9.35], "O46": [9.32, 5.53, 5.68], "O47": [11.0, 8.08, 6.99], "O50": [6.06, 4.89, 9.48], "O52": [8.7, 4.15, 9.8], "O54": [8.53, 1.52, 7.23], "O55": [5.57, 6.34, 2.05], "O56": [5.91, 2.62, 0.98], "O57": [10.19, 10.95, 6.06], "O58": [9.53, 4.48, 3.05], "O63": [6.4, 6.54, 7.5], "O65": [1.46, 5.14, 10.26], "O68": [10.61, 3.06, 5.28], "O71": [7.66, 5.05, 1.3], "O75": [0.98, 1.5, 3.54], "O76": [6.93, 4.92, 4.6], "O78": [2.39, 2.85, 9.3], "O79": [6.43, 2.33, 5.65], "O80": [9.02, 1.91, 1.47], "O81": [0.17, 5.25, 7.96], "O83": [9.27, 7.27, 8.92], "O85": [5.08, 4.05, 2.88], "O86": [9.99, 5.8, 0.74], "O88": [7.7, 4.04, 7.49], "O89": [10.0, 10.67, 1.8], "O94": [8.33, 7.02, 3.1], "O95": [2.77, 3.47, 4.67], "O96": [9.05, 9.78, 8.19], "O100": [9.19, 8.28, 0.84], "O101": [0.22, 3.11, 11.58], "O103": [1.78, 4.48, 2.13], "O104": [7.27, 7.26, 10.32], "O105": [3.07, 5.48, 8.21], "O106": [7.22, 9.8, 10.02], "O110": [3.83, 4.49, 0.2], "O111": [4.93, 4.66, 6.68], "Ir112": [9.3, 3.97, 1.03]}}, {"charge": "−1", "unpaired_electrons": 1, "carriers": "on or beside the defect", "lowest_of_the_charges_tried_at_fermi_levels": "above 2.83 eV and below 3.62 eV", "formation_energy_in_r2scan_ev": 10.33, "correction_included_in_hse06_ev": -0.05, "bonds_of_the_added_Ir": "O at 1.92, O at 1.99, O at 2.04, O at 2.07, O at 2.34, Hf at 2.68 Å", "atoms_with_most_spin": [{"atom": "Ir112", "spin": 0.76}, {"atom": "O86", "spin": 0.13, "from_the_added_atom_angstrom": 1.9, "bonds": "Al at 1.79, Al at 1.83, Ir at 1.92 Å"}], "unpaired_electrons_tried_in_either_method": [1, 3], "starts": {"HSE06": 2, "r²SCAN": 15}, "largest_force_ev_per_angstrom": 0.023, "relaxed_positions_of_atoms_that_moved_over_0.15_angstrom": {"Al17": [8.59, 11.36, 2.6], "Hf32": [10.0, 2.89, 3.4], "O52": [8.41, 4.12, 9.61], "O71": [7.87, 4.83, 1.5], "O80": [9.26, 1.84, 1.48], "O86": [10.31, 5.54, 1.05], "O89": [9.91, 10.51, 1.65], "O101": [0.42, 3.1, 11.1], "Ir112": [9.55, 3.78, 0.92]}}, {"charge": "−2", "unpaired_electrons": 0, "carriers": "on or beside the defect", "lowest_of_the_charges_tried_at_fermi_levels": "above 3.62 eV", "formation_energy_in_r2scan_ev": 13.02, "correction_included_in_hse06_ev": 0.15, "bonds_of_the_added_Ir": "O at 2.00, O at 2.01, O at 2.08, O at 2.10, Hf at 2.54 Å", "unpaired_electrons_tried_in_either_method": [0, 2, 4], "starts": {"HSE06": 1, "r²SCAN": 15}, "largest_force_ev_per_angstrom": 0.018, "relaxed_positions_of_atoms_that_moved_over_0.15_angstrom": {"Al17": [8.53, 11.41, 2.46], "Hf37": [10.54, 1.18, 0.05], "O52": [8.42, 4.16, 9.56], "O58": [9.53, 4.92, 3.76], "O71": [7.88, 4.69, 1.58], "O77": [8.54, 1.57, 3.73], "O80": [8.72, 1.68, 0.87], "O84": [6.99, 11.02, 1.58], "O89": [10.04, 10.65, 1.8], "O101": [0.42, 3.2, 10.88], "O107": [9.86, 2.04, 8.98], "Ir112": [9.57, 3.57, 1.04]}}]}